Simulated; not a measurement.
{"formula": "CuZn2GaSe4", "space_group": "I-42m", "property": "point defect", "of": {"defect": "N on Se's site"}, "method": {"name": "r²SCAN supercell at one k-point, searched from several starting structures in PBEsol, corrected for its size, and set against HSE06's band edges", "program": "VASP 6.6.1, with our DFT code for the band edges and the permittivity, and pydefect 0.10.1 for the correction", "known_error": "Twenty-four acceptors' levels were 0.26 eV from measured ones on average, and mostly too deep; formation energies were 0.5 eV off for Schottky and Frenkel pairs, nearly all in halides, and a like calculation of neutral oxygen vacancies was 0.8 eV off."}, "notes": ["Charges from +1 to −1 were calculated, in a supercell of 48 atoms whose images lie 10.5 Å apart. There, at one mean-value k-point, away from Γ, VASP relaxed ten defect structures with PBEsol, and then, with r²SCAN, the best at each charge that the defect held. A relaxation stops, often at its first step in the second functional, once it is predicted to gain under 4 meV more in the first or 8 meV in the second, and that gain is counted. One that runs out of steps may have up to 50 meV left. The size correction (after Kumagai and Oba) uses a static permittivity of 10.3 to 10.5 by axis.", "N₂ is taken as no richer than at 1000 K and 1 bar, and all else is at 0 K.", "Only the nearest neighbours are listed, so longer bonds may be left out.", "The remaining notes are on the crystal's structure and ground state.", "r²SCAN puts Cu's and Ag's filled d levels too high, so such a compound's gap is typically 0.6 to 1.1 eV too narrow, and can close."], "caution": "Some of these results are doubtful; see the notes after them.", "values": {"host_band_gap_eV": 1.8, "stable_charges": [0, -1], "transition_levels": [{"charges": "0/-1", "above_valence_band_eV": 0.06, "below_conduction_band_eV": 1.74, "kind": "shallow acceptor"}], "formation_energy_with_fermi_level_at_valence_band_top_eV": {"0": 3.0, "-1": 3.06}, "formation_energy_with_fermi_level_in_mid_gap_eV": 2.16, "growth_for_these_energies": {"favours_the_defect": "most", "chemical_potentials_from_elements_at_0_K_eV": {"N": -1.03, "Se": -0.9}, "in_equilibrium_with": ["elemental Cu", "N₂ gas at 1000 K and 1 bar", "solid ZnSe from the Materials Project", "solid CuGaSe₂ from the Materials Project", "solid ZnGa₂Se₄ from the Materials Project"]}}, "structure": {"cell": {"a": 5.641, "c": 11.197}, "sites": [["Cu", "2a", 0, 0, 0], ["Zn", "4d", 0, 0.5, 0.25], ["Ga", "2b", 0, 0, 0.5], ["Se", "8i", 0.2492, 0.2492, 0.1226]], "relaxed_in": "r²SCAN", "starting_structure": "a calculated one from the Materials Project"}, "ground_state": {"method": "r²SCAN", "program": "our DFT code", "energy_above_hull_meV_per_atom": 4, "magnetic_order": "none"}, "notes_on_the_results": {"notes": ["Aligned by the mean electrostatic potential, HSE06's valence-band top lies 0.55 eV below r²SCAN's, and its conduction-band bottom 0.21 eV above r²SCAN's, whose gap is 1.04 eV with the supercell's settings. Unless it is said below, a deep level stays put while those edges move, so its depth changes by that edge's shift.", "The level (0/−1) is shallow: no deeper state of its hole was found by a search that began in PBEsol, and a hydrogen-like model with a calculated band mass of 0.48 free-electron masses binds it by roughly 0.06 eV.", "At a charge of −1, it has 1 Ga at 1.92 Å, 2 Zn at 1.97 Å and 1 Cu at 1.98 Å, where Se had 1 Cu at 2.42 Å, 1 Ga at 2.43 Å and 2 Zn at 2.45 Å.", "These energies put the crystal 4 meV per atom above its competing phases of other formulas, which is within the functional's error, so it is taken as level with them, which narrows the chemical potentials' range or fixes them.", "With the Fermi level at the valence-band top, the formation energy is 4.40 eV at a charge of +1. By these runs that charge is never stable, and in a larger cell the defect may not keep it."]}, "run_times": {"this_property": ["Our DFT code, r²SCAN single point (8 atoms, 75 k-points): 8 s on 4 vCPUs (Intel Xeon 6975P-C).", "Our DFT code, HSE06 single point (8 atoms, 75 k-points): 33 s on 16 vCPUs (AMD EPYC).", "Our DFT code, r²SCAN single point with band energies (8 atoms, 5×5×5 k-mesh, bands at 4 k-points): 11 s on 4 vCPUs (AMD EPYC).", "Our DFT code, r²SCAN DFPT Γ-point phonons, permittivity and Born charges with their ground state (8 atoms, 147 k-points, 8×8×8 k-mesh for the density and further k-points of its own for the field's response): 67 s on 16 vCPUs (AMD EPYC).", "pydefect, finite-size charge corrections, 9 runs: 2 s each on 4 vCPUs (AMD EPYC), summing to 18 s.", "Its runs, timed or not, include those on the perfect crystal, and any on an element, but not those behind its hull of competing phases."]}}